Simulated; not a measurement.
{"formula": "Sc6PSe5", "space_group": "C2/m", "property": "orbital make-up of the electronic states", "method": {"name": "r²SCAN, with Löwdin's projections of the states", "program": "our DFT code", "known_error": "In our tests on 61 crystals, our DFT code and VASP agreed within 0.05 eV on a centre and 1 point on a share nine times in ten, but another choice of orbitals often changes a share by 10 to 60% of itself, and typically moves a centre by 0.1 eV, or by 0.3 for an early metal's d and 0.7 for a metal's p."}, "notes": ["Our DFT code projects the states on free atoms' orbitals, made orthogonal by Löwdin's method, and our own script averages over energy, so counts and shares are approximate.", "A shell's centre is the mean energy of the middle 80% of its filled states, over all its element's atoms, and its marks are the means around their 10% and 90% points. Its count includes its share of the bonds, so a formally empty shell has one too.", "Energies are from the Fermi level, and states are counted down to −17 eV. A shell may have gaps between its marks, so its centre is a mean and needn't be a level. Weight in a distant band can pull a mark far out, and the centre too.", "Densities of states are of both spins, and are converged to about 5%, except beside narrow peaks and in dips. Those at the Fermi level are averaged over about 0.1 eV, so beside a steep edge they take in its tail.", "The rest of the states lies in shells that aren't named, such as most elements' outer s, or in no orbital, as between the atoms. Most metals' empty p shells aren't projected on, so their neighbours' counts and shares take in part of that weight.", "The d shell of Sc is wide enough to take in part of the neighbours' states, so its weight in the filled states and at the Fermi level can be too high.", "These states are calculated without spin–orbit coupling, which would split Se 4p."], "values": {"filled_shells": {"Sc 3d": {"electrons_per_atom": 1.9, "centre_eV": -3.13, "lower_mark_eV": null, "upper_mark_eV": -0.2}, "P 3p": {"electrons_per_atom": 4.0, "centre_eV": -3.89, "lower_mark_eV": -5.7, "upper_mark_eV": -3.3}, "Se 4p": {"electrons_per_atom": 4.8, "centre_eV": -4.9, "lower_mark_eV": -6.3, "upper_mark_eV": -3.6}}, "states_at_the_fermi_level_per_eV_per_atom": 0.48, "mean_states_per_eV_per_atom_in_ranges_from_the_fermi_level": {"−1.5 to 0 eV": 0.28, "−0.3 to 0 eV": 0.53, "0 to 0.3 eV": 0.32, "0 to 1.5 eV": 0.89}, "shares_at_the_fermi_level_percent": {"Sc 3d": 89, "Se 4p": 4, "the rest": 6}, "states_at_the_fermi_level_per_eV_per_atom_of_its_element": {"Sc 3d": 0.85, "P 3p": 0.017, "Se 4p": 0.05}}, "structure": {"cell": {"a": 6.666, "b": 11.573, "c": 6.68, "beta": 109.43}, "sites": [["Sc", "4i", 0.229, 0, 0.7663], ["Sc", "8j", 0.2316, 0.1535, 0.2341], ["P", "2a", 0, 0, 0], ["Se", "2d", 0, 0.5, 0.5], ["Se", "4g", 0, 0.3336, 0], ["Se", "4h", 0, 0.1714, 0.5]], "relaxed_in": "r²SCAN", "starting_structure": "a calculated one from the Alexandria database"}, "ground_state": {"method": "r²SCAN", "program": "our DFT code", "energy_above_hull_meV_per_atom": 0, "magnetic_order": "none"}, "notes_on_the_results": {"notes": ["Part of Sc 3d lies far down, among the s bands, which pull its lower mark down to −8.6 eV, so that isn't given as a value.", "Within 1.5 eV of the Fermi level the density of states, per eV and atom and averaged over about 0.1 eV, is highest (1.80) at the upper end of that range. Within 1.5 eV of the Fermi level it is lowest (0.035) at the lower end of that range."]}, "run_times": {"this_property": ["Our DFT code, r²SCAN single point with density of states (12 atoms, 294 k-points, 1,584-point k-mesh for the density of states): 55 s on 16 vCPUs (AMD EPYC)."]}}